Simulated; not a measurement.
{"formula": "Ba5LaTe6", "space_group": "C2/m", "property": "plasma frequency and Fermi velocity", "method": {"name": "r²SCAN+rVV10", "program": "The DFT code and BoltzTraP2 26.3.1", "known_error": "In our tests on 28 metals, its plasma frequencies missed the measured ones by 13% in the median and were mostly too high, most of all in the magnets Fe and FeSn, at 1.7 and 2.6 times the measured."}, "notes": ["BoltzTraP2 interpolated the bands from 150 irreducible k-points. The sums over the Fermi surface are at 300 K, without spin–orbit coupling. The plasma frequency is Drude's, unscreened. All electrons are taken to have one mean free path λ, which isn't calculated. Correlations that make electrons heavier are left out."], "structure": {"cell": {"a": 8.458, "b": 14.637, "c": 8.439, "beta": 109.51}, "sites": [["Ba", "2a", 0, 0, 0], ["Ba", "4g", 0, 0.3292, 0], ["Ba", "4h", 0, 0.1656, 0.5], ["La", "2d", 0, 0.5, 0.5], ["Te", "4i", 0.2636, 0, 0.7433], ["Te", "8j", 0.2391, 0.3406, 0.7399]], "relaxed_in": "r²SCAN+rVV10", "starting_structure": "a calculated one from the Alexandria database"}, "values": {"plasma_frequency_eV": 2.17, "rms_fermi_velocity_1e5_m_per_s": 5.23, "resistivity_times_mean_free_path_1e-16_ohm_m2": 56.1, "lowest_plasma_frequency_eV": 2.06, "highest_plasma_frequency_eV": 2.37, "resistivity_times_mean_free_path_along_best_axis_1e-16_ohm_m2": 47.4, "resistivity_times_mean_free_path_along_worst_axis_1e-16_ohm_m2": 62.1}, "ground_state": {"method": "r²SCAN+rVV10", "program": "dft", "energy_above_hull_meV_per_atom": 20, "magnetic_order": "none"}, "notes_on_the_results": {"notes": ["The plasma frequency is 2.37 eV at 19° from the normal to the bc plane and 2.06 across that direction, with a root mean square of 2.17. On their own k-mesh, these sums have 0.27 states per eV and atom at the Fermi level.", "The resistivity times λ is 47.4 × 10⁻¹⁶ Ω m² at 19° from the normal to the bc plane, 61.5 at 19° from c and 62.1 along b, with a harmonic mean of 56.1.", "The remaining notes are on the crystal's structure and ground state.", "The ground state's Fermi level lies about 0.5 eV above a gap of about 1.8 eV, with 1 electron between them for every 12 atoms."]}, "run_times": {"this_property": ["r²SCAN+rVV10 single point with band energies, 3 runs (12 atoms, 96 k-points): from 12 s (bands at 150 k-points) to 36 s (bands at 320 k-points) on 16 vCPUs (AMD EPYC), summing to 66 s.", "BoltzTraP2, band interpolation and Boltzmann transport, 2 runs (12 atoms): 3 s (3 bands, 55 irreducible k-points) and 3 s (4 bands, 150 irreducible k-points) on 4 vCPUs (AMD EPYC).", "Together these used 18 vCPU-minutes."]}}